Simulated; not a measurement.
{"formula": "Sr3(PO4)2", "space_group": "R-3m", "property": "relaxed structure and formation energy", "method": {"name": "r²SCAN", "program": "dft", "known_error": "On oxides and halides in our tests, it missed measured formation enthalpies by 0.07 eV per atom and volumes by 1% on average. Its competing phases and elements may have used any of our builds. Put on one zero, their energies agreed within 0.13 meV per atom in nine of ten, but about one magnetic run in fifty ended in another state."}, "notes": ["A learned potential took the relaxation's first steps, and DFT finished it. No distortion of lower symmetry was looked for, except any that an order of spins or orbitals brings, so the crystal may be unstable against one.", "The hull is built from a list of measured and predicted phases of these elements, in the same method. Most of those were relaxed by a learned potential and then loosely by DFT, which in a few left the potential's cell as it was.", "A label such as Sr1 counts that element's sites, in the structure's order.", "The formation energy is relative to fcc Sr (ferromagnetic in r²SCAN, unlike the real metal; the moments lower that metal by about 8 meV per Sr atom), black P (measured enthalpies usually start from red P or else from white P, which lies higher) and O₂ molecules.", "The gap in r²SCAN is typically 20 to 30% too narrow, by our tests."], "structure": {"cell": {"a": 5.391, "c": 19.821}, "sites": [["Sr", "3a", 0, 0, 0], ["Sr", "6c", 0, 0, 0.2066], ["P", "6c", 0, 0, 0.4067], ["O", "6c", 0, 0, 0.3294], ["O", "18h", 0.156, 0.844, 0.5668]], "relaxed_in": "r²SCAN", "before_relaxation": {"source": "a measured one from the Crystallography Open Database", "space_group": "R-3m", "cell": {"a": 5.388, "c": 19.786}, "sites": [["Sr", "3a", 0, 0, 0], ["Sr", "6c", 0, 0, 0.2067], ["P", "6c", 0, 0, 0.4065], ["O", "6c", 0, 0, 0.3284], ["O", "18h", 0.1562, 0.8438, 0.5669]]}}, "values": {"formation_energy_eV_per_atom": -3.162, "energy_above_hull_meV_per_atom": 0, "cohesive_energy_eV_per_atom": 5.84, "band_gap_eV": 6.45, "gap_is_direct": false, "least_direct_gap_eV": 6.61, "density_g_per_cm3": 4.52, "volume_Å3_per_atom": 12.79, "magnetic_order": "none", "dimensions_of_bonding": 3, "is_polar": false, "nearest_neighbours_Å": {"P–O": 1.53, "Sr–O": 2.44}, "neighbours": {"Sr1": "12 O (6 at 2.58 and 6 at 3.11 Å)", "Sr2": "10 O (1 at 2.44, 3 at 2.69 and 6 at 2.75 Å)", "P": "4 O (1 at 1.53 and 3 at 1.55 Å)", "O1": "1 P at 1.53 Å and 4 Sr (1 at 2.44 and 3 at 3.11 Å)", "O2": "1 P at 1.55 Å and 4 Sr (1 at 2.58, 1 at 2.69 and 2 at 2.75 Å)"}, "shortest_distances_of_other_pairs_Å": {"Sr–P": 3.29, "Sr–Sr": 3.49}, "lowest_mixture_of_other_formulas": [{"formula": "Sr10O(PO4)6", "space_group": "P3", "share_of_atoms": 0.788, "formation_energy_eV_per_atom": -3.138, "structure_is_from": "the Materials Project"}, {"formula": "Sr2P2O7", "space_group": "Pnma", "share_of_atoms": 0.211, "formation_energy_eV_per_atom": -3.023, "structure_is_from": "the Materials Project"}], "energy_above_that_mixture_meV_per_atom": -48}, "measured": ["Measured at 300 K: a = 5.388 Å and c = 19.786 Å (Ji et al., The Journal of Physical Chemistry C, 2015; COD 1529463). The relaxed volume is 0.3% larger. In the measured cell, the relaxed fractional coordinates put every atom within 0.02 Å of its measured place.", "The measured bulk modulus is 89.5 GPa, with a fitted pressure derivative of 6.57, at room temperature, by x-ray diffraction under pressure (Zhai et al., Physics and Chemistry of Minerals, 2011).", "The measured highest Raman-active phonon that isn't an LO mode is 1071 cm⁻¹, at room temperature, by Raman spectroscopy, on a powder (Zhai et al., Solid State Communications, 2011).", "Measured: density 4.53 g/cm³ (trigonal).", "Measured: formation enthalpy -987.3 kcal/mol (298 K).", "Measured: formation enthalpy -4129 kJ/mol, or -3.292 eV/atom (298 K).", "Measured: volume 12.69 Å³/atom (diffraction).", "Measured: volume 12.76 Å³/atom (diffraction)."], "notes_on_the_results": {"notes": ["Through its 12 O, Sr1 shares faces with 8 Sr, and edges with 6 Sr and 6 P. Through its 10 O, Sr2 shares faces with 7 Sr, edges with 3 P, and corners with 6 Sr and 4 P. Through its 4 O, P shares edges with 6 Sr, and corners with 4 Sr.", "Learned potentials relaxed some other structures of this formula and put them higher, and DFT didn't calculate them. The nearest are in space groups P2_1/c and C2, and are estimated to lie about 105 and 130 meV per atom higher.", "The relaxed crystal is itself among the listed phases, one from the Materials Project, and the Materials Project or the COD lists a sample in its space group.", "No moments survive from a start with parallel spins.", "The band gap is indirect, from the zone-boundary point k = (0, 0, 1.5) to Γ. The least direct gap lies at a point near k = (0.1, 0.01, 1.46). Here k is in the reciprocal axes of the conventional cell."]}, "run_times": {"relaxation_and_ground_state": ["r²SCAN single point, 2 runs (13 atoms): 9 s (245 k-points) and 10 s (108 k-points, spin-polarised) on 4 vCPUs (AMD EPYC).", "r²SCAN relaxation (13 atoms, 108 k-points, 5 steps): 10 s on 4 vCPUs (AMD EPYC).", "r²SCAN single point with band energies, 4 runs (13 atoms, 108 k-points): from 8 s (bands at 19 k-points) to 11 s (bands at 51 k-points) on 4 vCPUs, summing to 37 s.", "Together these used 4.4 vCPU-minutes."]}}